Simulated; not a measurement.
{"formula": "Li3RaAs2", "space_group": "C2/m", "property": "relaxed structure and formation energy", "method": {"name": "r²SCAN", "program": "dft", "known_error": "On compounds other than oxides and halides in our tests, it missed measured formation enthalpies by 0.06 eV per atom and volumes by 1.6% on average."}, "notes": ["A learned potential took the relaxation's first steps, and DFT finished it. No distortion of lower symmetry was looked for, except any that an order of spins or orbitals brings, so the crystal may be unstable against one.", "The values with spin–orbit coupling rest on a further run, with no atom moved. All the others leave it out.", "The hull is built from a list of measured and predicted phases of these elements, in the same method. Most of those were relaxed by a learned potential and then loosely by DFT, which in a few left the potential's cell as it was.", "A label such as Li1 counts that element's sites, in the structure's order.", "The formation energy is relative to bcc Li, bcc Ra and black As (not its usual form).", "Our list of phases has no other structure of this formula, so none was compared.", "Nearly all the compounds of Ra from which the hull is built are copies of like elements' compounds, so a missing competing phase is likelier than usual.", "Radium has no stable isotope, so this crystal is radioactive."], "caution": "Some of these results are doubtful; see the notes after them.", "values": {"formation_energy_eV_per_atom": -0.937, "energy_above_hull_meV_per_atom": 10, "cohesive_energy_eV_per_atom": 2.93, "band_gap_eV": 0.56, "gap_is_direct": false, "least_direct_gap_eV": 0.95, "density_g_per_cm3": 4.91, "volume_Å3_per_atom": 22.35, "magnetic_order": "none", "formation_energy_with_spin_orbit_eV_per_atom": -0.939, "band_gap_with_spin_orbit_eV": 0.54, "least_direct_gap_with_spin_orbit_eV": 0.94, "dimensions_of_bonding": 3, "is_polar": false, "nearest_neighbours_Å": {"As–As": 2.52, "Li–As": 2.61, "Li–Li": 2.69, "Ra–As": 3.4}, "neighbours": {"Li1": "4 As (1 at 2.61, 2 at 2.65 and 1 at 3.20 Å) and 5 Li (1 at 2.89, 2 at 2.99 and 2 at 3.24 Å) [LiAs₄ tetrahedron, uneven bonds, angles 100 to 121°]", "Li2": "5 Li (1 at 2.69, 2 at 3.02 and 2 at 3.24 Å) and 4 As (1 at 2.71, 1 at 2.76 and 2 at 2.81 Å) [LiAs₄ tetrahedron, angles 102 to 115°]", "Li3": "3 As at 2.61 Å and 1 Li at 2.69 Å [LiAs₃, with angles of 119 and 121°]", "Ra": "7 As at 3.40 to 3.62 Å and 8 Li at 3.47 to 3.74 Å", "As1": "7 Li (6 at 2.61 to 2.81 and 1 at 3.20 Å) and 3 Ra (2 at 3.58 and 1 at 3.62 Å)", "As2": "1 As at 2.52 Å, 4 Li (1 at 2.61, 2 at 2.65 and 1 at 2.71 Å) and 4 Ra (2 at 3.40 and 2 at 3.52 Å)"}, "lowest_mixture_of_other_formulas": [{"formula": "Li4RaAs2", "space_group": "R-3m", "share_of_atoms": 0.583, "formation_energy_eV_per_atom": -0.939, "structure_is_by_analogy": true}, {"formula": "Li2RaAs2", "space_group": "I4/mmm", "share_of_atoms": 0.417, "formation_energy_eV_per_atom": -0.957, "structure_is_by_analogy": true}], "energy_above_that_mixture_meV_per_atom": 10}, "structure": {"cell": {"a": 16.122, "b": 4.53, "c": 8.011, "beta": 113.57}, "sites": [["Li", "4i", 0.0259, 0, 0.3467], ["Li", "4i", 0.3176, 0, 0.55], ["Li", "4i", 0.3993, 0, 0.3154], ["Ra", "4i", 0.1535, 0, 0.085], ["As", "4i", 0.1718, 0, 0.6486], ["As", "4i", 0.4822, 0, 0.8317]], "relaxed_in": "r²SCAN", "before_relaxation": {"source": "a guess, made by putting other elements into another crystal's structure, with its cell estimated from like compounds, by learned potentials and a fit to DFT's volumes", "space_group": "C2/m", "cell": {"a": 16.12, "b": 4.553, "c": 7.992, "beta": 112.58}, "sites": [["Li", "4i", 0.0192, 0, 0.3408], ["Li", "4i", 0.3204, 0, 0.5536], ["Li", "4i", 0.3997, 0, 0.3163], ["Ra", "4i", 0.1548, 0, 0.0919], ["As", "4i", 0.1669, 0, 0.6324], ["As", "4i", 0.4835, 0, 0.8339]]}}, "notes_on_the_results": {"notes": ["With a gap as narrow as this crystal's, r²SCAN can put the wrong valley lowest, as it does in Ge.", "Through its 4 As, Li1 shares a face with 1 Ra, edges with 5 Li and 1 Ra, and corners with 8 Li (Li–As–Li 80 to 165°) and 9 Ra. Through its 4 As, Li2 shares edges with 5 Li and 3 Ra, and corners with 11 Li (Li–As–Li 106 to 165°) and 7 Ra. Through its 3 As, Li3 shares edges with 3 Li and 3 Ra, and corners with 9 Li (Li–As–Li 80 to 153°) and 4 Ra. Through its 7 As, Ra shares faces with 1 Li and 3 Ra, edges with 7 Li and 4 Ra, and corners with 20 Li.", "The relaxed crystal is itself among the listed phases, one built by analogy with a form of Li₃BaAs₂.", "No moments survive from a start with parallel spins.", "The band gap is indirect, from a point near k = (0.44, 0, −0.44) to a point near k = (0.97, 0.49, −0.5). The least direct gap lies at a point near k = (0.5, 0, −0.5). Here k is in the reciprocal axes of the conventional cell.", "At its size, the gap in r²SCAN is typically 20 to 40% too narrow, by our tests, and can be under half the real one."]}, "run_times": {"relaxation_and_ground_state": ["The learned potential PET-MAD, first guess at the structure, which DFT may not use (12 atoms): 10 s on 4 vCPUs (Intel Xeon).", "r²SCAN single point, 3 runs (12 atoms): from 20 s (48 k-points) to 55 s (36 k-points, spin-polarised) on 4 vCPUs (Intel Xeon), summing to 1.8 min.", "r²SCAN relaxation (12 atoms, 80 k-points, 7 steps): 49 s on 16 vCPUs (Intel Xeon).", "r²SCAN single point with band energies (12 atoms, 96 k-points, bands at 143 k-points): 27 s on 16 vCPUs (Intel Xeon).", "r²SCAN single point with band energies, 2 runs (12 atoms, 96 k-points): 31 s (bands at 27 k-points) and 34 s (bands at 26 k-points) on 4 vCPUs (Intel Xeon).", "r²SCAN+SOC single point with band energies (12 atoms, 48 k-points, bands at 12 k-points): 44 s on 16 vCPUs (Intel Xeon).", "Together these used 44 vCPU-minutes."]}}